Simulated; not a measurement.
{"material": "YRh on Si(111)", "family": "metallic compounds on silicon and germanium", "design": {"semiconductor": "Si", "face": "(111)", "contact": "YRh"}, "name": "YRh on Si(111)", "semiconductor": "Si", "semiconductor_face": "(111)", "contact": "YRh", "contact_structure": "relaxed from COD 2310893", "contact_space_group": "Pm-3m", "spin": "none, so any magnetic order is left out", "terminating_element": null, "segregated_element": null, "method": "Periodic cells of alternating semiconductor and contact, each with two interfaces and its own orientation of the contact, which takes the strain. The learned potential PET-MAD chose each cell's endings and arrangement. Our DFT code then relaxed all but the semiconductor's middle in r²SCAN (PAW, 480 eV). A barrier joins r²SCAN's Fermi level to the bulk's HSE06 band edges through the electrostatic potential in that middle, with spin–orbit coupling in the valence edge. It and the interface energy are means of the cell's two interfaces. The interface energy is against the bulk semiconductor and the strained contact, whose strain energy is the learned potential's, at the chemical potentials given, which are in the middle of any range that is left free, and against the pure element for any added atoms. That with no reservoir has each cell at the potentials that favour it least, of those that the two crystals allow. A relaxation has settled once its forces are under 0.12 eV/Å and the next step promises under 0.03 eV, or once they are under 0.35 eV/Å and two steps have gained under 0.03 eV.", "check_against_measurements": {"summary": "This method failed its comparison with measurements on such contacts. Against published barriers of 12 compound contacts on Si and Ge, half of them sputtered nitrides and most with one reading, it was 0.30 eV off (root mean square). The difference between two contacts was 0.36 eV off, which is worse than the 0.26 eV of predicting none, and had the right sign in only 7 of 18 pairs that differ by 0.2 eV or more. Three of the nitrides, including the worst miss, had an amorphous layer at the interface, which the calculation lacks, but it fails without them too. SiGe and interface energies are unchecked. So these values are this method's, and aren't known to be a real contact's.", "properties": {}}, "notes": ["every interface is clean and at 0 K; the search lets the outer 3 to 4 Å of each crystal mix, which for a reactive metal can take up most or all of the contact, as that may be only 11 Å thick", "the search is short and can miss the lowest arrangement, and the barriers have no image lowering or band bending", "the k-mesh is shifted to leave out the zone's centre, so states at a band's very edge aren't sampled; a negative barrier means that the Fermi level lies in the band, and its size is rough", "VASP supplied the band edges' small steps from the k-mesh to the true extrema, and the spin–orbit shift"], "caution": "Some of these results are doubtful; see the notes after them.", "electron_barrier_eV": 0.26, "hole_barrier_eV": 0.86, "hse06_band_gap_eV": 1.12, "interface_energy_J_per_m2": -0.52, "interface_energy_with_no_reservoir_J_per_m2": -0.24, "values_are": "means over the cells", "cells_without_a_result": 0, "barrier_standard_error_eV": 0.1, "barrier_standard_error_is": "from the 0.14 eV by which such a contact's cells usually scatter", "chemical_potentials_against_the_elements_eV": {"Si": 0.0, "Y": -0.89, "Rh": -0.89}, "cells": [{"contact_face": "(210)", "contact_strains_percent": [0.7, -2.5], "area_angstrom2": 51.3, "formula": "Rh17Si61Y17", "electron_barrier_eV": 0.27, "hole_barrier_eV": 0.85, "interface_energy_J_per_m2": -0.6, "rough_electron_barriers_at_the_semiconductors_upper_and_lower_faces_from_the_field_in_its_middle_eV": [0.19, 0.36], "k_mesh": [4, 4, 1], "largest_force_eV_per_angstrom": 0.054, "relaxation_settled": true, "thickest_mixed_layer_angstrom": 4.4, "contact_atoms": 34, "contact_atoms_over_3.6_angstrom_from_the_semiconductors": 10, "structure_from_the_learned_potential": {"lattice_angstrom": [[0.0, 6.662, 0.0], [-7.693, 0.0, 0.0], [-3.713, -2.718, 36.289]], "species": ["Rh", "Rh", "Y", "Y", "Rh", "Si", "Rh", "Si", "Si", "Si", "Y", "Si", "Rh", "Y", "Si", "Si", "Si", "Si", "Si", "Si", "Si", "Si", "Si", "Si", "Si", "Si", "Si", "Si", "Si", "Si", "Si", "Si", "Si", "Si", "Si", "Si", "Si", "Si", "Si", "Si", "Si", "Si", "Si", "Si", "Si", "Si", "Si", "Si", "Si", "Si", "Si", "Si", "Si", "Si", "Si", "Si", "Si", "Si", "Si", "Si", "Si", "Si", "Si", "Y", "Si", "Si", "Si", "Si", "Rh", "Si", "Rh", "Rh", "Si", "Y", "Y", "Rh", "Si", "Y", "Y", "Rh", "Rh", "Y", "Y", "Rh", "Rh", "Y", "Y", "Rh", "Rh", "Y", "Y", "Rh", "Rh", "Y", "Y"], "cartesian_positions_angstrom": [[-2.493, 6.597, -14.45], [-2.563, 3.537, -14.259], [-4.224, 1.601, -13.186], [-4.922, 4.952, -13.244], [-0.354, 6.941, -12.52], [-1.171, 2.718, -12.573], [-6.539, 2.625, -12.108], [-2.036, 5.312, -12.534], [-6.299, 0.569, -11.026], [-4.923, 3.348, -10.529], [-1.875, 0.94, -10.347], [-4.312, 5.888, -10.513], [-2.649, 3.73, -10.893], [-7.535, 4.625, -10.49], [-5.701, 3.338, -8.257], [-7.655, 0.022, -8.298], [-2.012, 3.4, -8.52], [-3.918, -0.073, -8.237], [-1.94, 1.154, -7.488], [-7.722, 4.423, -7.5], [-3.817, 4.416, -7.395], [-5.78, 1.129, -7.45], [-5.77, 1.11, -5.104], [0.0, 4.442, -5.104], [-1.923, 1.11, -5.104], [-3.846, 4.442, -5.104], [-3.846, 2.221, -4.318], [-5.77, 5.552, -4.318], [0.0, 2.221, -4.318], [-1.923, 5.552, -4.318], [-3.846, 2.221, -1.963], [-5.77, 5.552, -1.963], [0.0, 2.221, -1.963], [-1.923, 5.552, -1.963], [-1.923, 3.331, -1.178], [-3.846, 6.662, -1.178], [-5.77, 3.331, -1.178], [0.0, 6.662, -1.178], [-1.923, 3.331, 1.178], [-3.846, 6.662, 1.178], [-5.77, 3.331, 1.178], [0.0, 6.662, 1.178], [0.0, 4.442, 1.963], [-1.923, 1.11, 1.963], [-3.846, 4.442, 1.963], [-5.77, 1.11, 1.963], [0.0, 4.442, 4.318], [-1.923, 1.11, 4.318], [-3.846, 4.442, 4.318], [-5.77, 1.11, 4.318], [-5.77, 5.552, 5.104], [0.0, 2.221, 5.104], [-1.923, 5.552, 5.104], [-3.846, 2.221, 5.104], [-3.879, 2.2, 7.431], [-1.968, 5.574, 7.442], [-7.716, 2.272, 7.487], [-5.723, 5.515, 7.478], [-7.685, 6.618, 8.129], [-3.854, 0.028, 8.294], [-2.076, 3.409, 8.339], [-5.702, 3.303, 8.412], [-7.614, 6.101, 10.38], [-0.172, 2.327, 10.338], [-3.715, 0.389, 10.621], [-2.64, 3.888, 10.76], [-4.826, 2.737, 10.772], [-5.889, 0.46, 11.66], [-1.867, 6.059, 11.728], [-7.345, 4.872, 12.417], [-6.337, 2.639, 12.724], [-1.504, 3.411, 12.832], [-0.669, 1.078, 12.878], [-4.22, 4.846, 12.972], [-3.585, 1.532, 13.48], [-6.389, 6.624, 13.959], [-6.396, 4.169, 14.668], [-1.233, 5.599, 14.951], [-0.741, 2.229, 15.403], [-3.104, 3.793, 15.824], [-3.009, 0.68, 16.145], [-5.182, 5.69, 16.647], [-5.268, 2.285, 16.636], [0.087, 0.526, 17.414], [0.16, 4.045, 17.288], [-2.178, 5.578, 18.274], [-2.246, 2.294, 18.395], [-4.494, 0.641, 19.068], [-4.52, 3.939, 19.003], [-6.814, 5.653, 19.698], [-6.904, 2.306, 19.649], [-1.407, 0.599, 20.697], [-1.409, 3.939, 20.657], [-3.649, 5.575, 21.311], [-3.842, 2.235, 21.439]]}, "structure_relaxed_in_r2scan": {"lattice_angstrom": [[0.0, 6.662, 0.0], [-7.693, 0.0, 0.0], [-3.894, -2.835, 36.414]], "species": ["Rh", "Rh", "Y", "Y", "Rh", "Si", "Rh", "Si", "Si", "Si", "Y", "Si", "Rh", "Y", "Si", "Si", "Si", "Si", "Si", "Si", "Si", "Si", "Si", "Si", "Si", "Si", "Si", "Si", "Si", "Si", "Si", "Si", "Si", "Si", "Si", "Si", "Si", "Si", "Si", "Si", "Si", "Si", "Si", "Si", "Si", "Si", "Si", "Si", "Si", "Si", "Si", "Si", "Si", "Si", "Si", "Si", "Si", "Si", "Si", "Si", "Si", "Si", "Si", "Y", "Si", "Si", "Si", "Si", "Rh", "Si", "Rh", "Rh", "Si", "Y", "Y", "Rh", "Si", "Y", "Y", "Rh", "Rh", "Y", "Y", "Rh", "Rh", "Y", "Y", "Rh", "Rh", "Y", "Y", "Rh", "Rh", "Y", "Y"], "cartesian_positions_angstrom": [[-2.416, 6.7, -14.452], [-2.428, 3.642, -14.325], [-4.176, 1.751, -13.335], [-4.796, 5.061, -13.332], [-0.298, 6.97, -12.577], [-1.097, 2.752, -12.618], [-6.479, 2.605, -12.082], [-1.888, 5.291, -12.629], [-6.056, 0.454, -11.326], [-4.872, 3.312, -10.557], [-1.874, 0.926, -10.419], [-4.263, 5.776, -10.453], [-2.609, 3.806, -10.928], [-7.493, 4.657, -10.46], [-5.697, 3.347, -8.259], [-7.744, 0.003, -8.275], [-2.011, 3.419, -8.543], [-3.943, -0.036, -8.226], [-1.97, 1.173, -7.476], [-7.736, 4.42, -7.476], [-3.812, 4.436, -7.403], [-5.842, 1.121, -7.465], [-5.77, 1.11, -5.104], [0.0, 4.442, -5.104], [-1.923, 1.11, -5.104], [-3.846, 4.442, -5.104], [-3.846, 2.221, -4.318], [-5.77, 5.552, -4.318], [0.0, 2.221, -4.318], [-1.923, 5.552, -4.318], [-3.846, 2.221, -1.963], [-5.77, 5.552, -1.963], [0.0, 2.221, -1.963], [-1.923, 5.552, -1.963], [-1.923, 3.331, -1.178], [-3.846, 6.662, -1.178], [-5.77, 3.331, -1.178], [0.0, 6.662, -1.178], [-1.923, 3.331, 1.178], [-3.846, 6.662, 1.178], [-5.77, 3.331, 1.178], [0.0, 6.662, 1.178], [0.0, 4.442, 1.963], [-1.923, 1.11, 1.963], [-3.846, 4.442, 1.963], [-5.77, 1.11, 1.963], [0.0, 4.442, 4.318], [-1.923, 1.11, 4.318], [-3.846, 4.442, 4.318], [-5.77, 1.11, 4.318], [-5.77, 5.552, 5.104], [0.0, 2.221, 5.104], [-1.923, 5.552, 5.104], [-3.846, 2.221, 5.104], [-3.859, 2.213, 7.434], [-1.974, 5.586, 7.447], [-7.702, 2.284, 7.461], [-5.731, 5.532, 7.483], [-7.697, 6.634, 8.148], [-3.86, 0.044, 8.3], [-2.038, 3.404, 8.332], [-5.686, 3.319, 8.403], [-7.612, 6.092, 10.41], [-0.095, 2.346, 10.305], [-3.688, 0.437, 10.621], [-2.576, 3.865, 10.788], [-4.776, 2.724, 10.781], [-5.868, 0.455, 11.635], [-1.887, 6.057, 11.725], [-7.35, 4.846, 12.438], [-6.314, 2.633, 12.694], [-1.469, 3.375, 12.842], [-0.624, 1.063, 12.804], [-4.177, 4.865, 12.937], [-3.6, 1.552, 13.558], [-6.382, 6.559, 13.908], [-6.281, 4.093, 14.662], [-1.177, 5.555, 15.008], [-0.723, 2.181, 15.396], [-3.098, 3.808, 15.879], [-3.0, 0.642, 16.14], [-5.211, 5.68, 16.688], [-5.256, 2.281, 16.711], [0.082, 0.529, 17.471], [0.148, 4.015, 17.282], [-2.18, 5.58, 18.327], [-2.25, 2.282, 18.4], [-4.496, 0.627, 19.096], [-4.519, 3.953, 19.072], [-6.804, 5.646, 19.733], [-6.911, 2.312, 19.68], [-1.433, 0.627, 20.695], [-1.436, 3.91, 20.682], [-3.637, 5.584, 21.393], [-3.88, 2.247, 21.444]]}}, {"contact_face": "(100)", "contact_strains_percent": [1.1, -7.0], "area_angstrom2": 76.9, "formula": "Rh36Si97Y30", "electron_barrier_eV": 0.24, "hole_barrier_eV": 0.88, "interface_energy_J_per_m2": -0.44, "rough_electron_barriers_at_the_semiconductors_upper_and_lower_faces_from_the_field_in_its_middle_eV": [0.39, 0.1], "k_mesh": [4, 4, 1], "largest_force_eV_per_angstrom": 0.117, "relaxation_settled": true, "thickest_mixed_layer_angstrom": 5.4, "contact_atoms": 66, "contact_atoms_over_3.6_angstrom_from_the_semiconductors": 25, "structure_from_the_learned_potential": {"lattice_angstrom": [[-7.693, 0.0, 0.0], [1.923, -9.993, 0.0], [-1.06, 4.677, 41.204]], "species": ["Si", "Y", "Y", "Y", "Y", "Y", "Y", "Rh", "Rh", "Rh", "Rh", "Rh", "Rh", "Rh", "Si", "Si", "Si", "Si", "Si", "Si", "Y", "Y", "Si", "Si", "Si", "Si", "Si", "Si", "Si", "Si", "Si", "Si", "Si", "Si", "Si", "Si", "Si", "Si", "Si", "Si", "Si", "Si", "Si", "Si", "Si", "Si", "Si", "Si", "Si", "Si", "Si", "Si", "Si", "Si", "Si", "Si", "Si", "Si", "Si", "Si", "Si", "Si", "Si", "Si", "Si", "Si", "Si", "Si", "Si", "Si", "Si", "Si", "Si", "Si", "Si", "Si", "Si", "Si", "Si", "Si", "Si", "Si", "Si", "Si", "Si", "Si", "Si", "Si", "Si", "Si", "Si", "Si", "Si", "Si", "Si", "Si", "Si", "Si", "Si", "Si", "Si", "Si", "Si", "Si", "Si", "Rh", "Si", "Y", "Y", "Si", "Si", "Rh", "Si", "Si", "Rh", "Rh", "Rh", "Rh", "Rh", "Si", "Rh", "Y", "Y", "Y", "Y", "Y", "Y", "Si", "Rh", "Rh", "Rh", "Rh", "Rh", "Rh", "Rh", "Y", "Y", "Y", "Y", "Y", "Y", "Y", "Rh", "Rh", "Rh", "Rh", "Rh", "Rh", "Rh", "Y", "Y", "Y", "Y", "Y", "Y", "Y", "Rh", "Rh", "Rh", "Rh", "Rh", "Rh", "Rh"], "cartesian_positions_angstrom": [[-6.476, -1.873, -14.745], [-3.265, -7.467, -13.986], [-4.945, -4.425, -13.802], [-0.168, -6.228, -13.881], [-3.792, -0.46, -13.799], [-1.579, -3.116, -13.766], [1.531, -9.399, -13.691], [-5.468, -6.947, -12.354], [-4.167, -2.567, -11.757], [-2.6, -5.334, -11.919], [-1.427, -8.033, -11.818], [-3.883, -9.505, -11.713], [-1.868, -1.065, -11.653], [-0.154, -3.646, -11.39], [-0.387, -5.94, -10.973], [-3.543, -7.35, -10.897], [-3.839, -0.249, -10.721], [-2.29, -3.296, -10.634], [-7.482, -0.856, -10.679], [-5.996, -2.508, -10.405], [-5.225, -5.114, -10.337], [0.893, -8.432, -10.373], [-0.005, -6.521, -8.37], [-3.804, -6.822, -8.367], [-3.813, -0.01, -8.333], [-2.047, -3.37, -8.278], [0.023, -0.148, -8.271], [-5.796, -3.217, -8.129], [0.027, -8.852, -7.509], [-1.976, -5.586, -7.489], [-5.724, -5.55, -7.47], [-3.844, -8.985, -7.471], [-0.124, -2.305, -7.409], [-3.844, -2.168, -7.407], [0.0, -2.221, -5.104], [0.0, -8.883, -5.104], [-3.846, -2.221, -5.104], [-3.846, -8.883, -5.104], [-5.77, -5.552, -5.104], [-1.923, -5.552, -5.104], [-5.77, -1.11, -4.318], [-5.77, -7.773, -4.318], [-1.923, -1.11, -4.318], [-1.923, -7.773, -4.318], [-3.846, -4.442, -4.318], [0.0, -4.442, -4.318], [-5.77, -1.11, -1.963], [-5.77, -7.773, -1.963], [-1.923, -1.11, -1.963], [-1.923, -7.773, -1.963], [-3.846, -4.442, -1.963], [0.0, -4.442, -1.963], [-3.846, 0.0, -1.178], [-3.846, -6.662, -1.178], [0.0, 0.0, -1.178], [0.0, -6.662, -1.178], [-1.923, -3.331, -1.178], [-5.77, -3.331, -1.178], [-3.846, 0.0, 1.178], [-3.846, -6.662, 1.178], [0.0, 0.0, 1.178], [0.0, -6.662, 1.178], [-1.923, -3.331, 1.178], [-5.77, -3.331, 1.178], [0.0, -8.883, 1.963], [-1.923, -5.552, 1.963], [-3.846, -8.883, 1.963], [-5.77, -5.552, 1.963], [0.0, -2.221, 1.963], [-3.846, -2.221, 1.963], [0.0, -8.883, 4.318], [-1.923, -5.552, 4.318], [-3.846, -8.883, 4.318], [-5.77, -5.552, 4.318], [0.0, -2.221, 4.318], [-3.846, -2.221, 4.318], [-5.77, -7.773, 5.104], [0.0, -4.442, 5.104], [-1.923, -7.773, 5.104], [-3.846, -4.442, 5.104], [-5.77, -1.11, 5.104], [-1.923, -1.11, 5.104], [-5.801, -1.084, 7.438], [-0.0, -4.479, 7.44], [-1.953, -7.759, 7.471], [-1.909, -1.138, 7.472], [-3.791, -4.451, 7.476], [-5.83, -7.754, 7.494], [-5.761, -3.334, 8.072], [-3.848, -0.008, 8.164], [-3.889, -6.674, 8.283], [1.896, -9.973, 8.284], [-1.846, -3.351, 8.328], [-0.064, -6.652, 8.349], [-5.674, -3.338, 10.354], [-3.858, -0.135, 10.482], [-3.974, -6.63, 10.633], [-5.761, -9.979, 10.65], [-1.563, -3.261, 10.724], [-0.216, -6.558, 10.755], [-3.73, -2.367, 11.155], [-0.227, -8.824, 11.393], [-3.738, -9.014, 11.459], [-5.869, -5.332, 11.488], [-7.2, -2.127, 11.618], [-2.262, -7.072, 12.134], [-1.672, -4.858, 12.456], [-5.77, -7.675, 12.912], [-1.732, -1.278, 13.014], [-4.472, -2.612, 13.406], [-4.013, -9.789, 13.81], [-5.586, -4.745, 13.81], [-0.732, -8.57, 13.874], [-3.566, -5.924, 13.917], [-6.63, -1.996, 14.028], [-0.596, -6.109, 14.147], [-2.652, -3.779, 14.41], [-2.86, -7.961, 14.797], [-3.812, -0.753, 14.83], [0.06, -3.995, 14.968], [1.346, -9.556, 14.918], [-5.717, -6.743, 16.318], [-4.767, -3.055, 16.434], [-1.268, -1.805, 16.546], [-2.229, -5.57, 16.61], [-4.074, -9.927, 16.723], [-0.879, -8.674, 16.796], [0.35, -4.26, 17.492], [-6.672, -2.202, 18.52], [-3.636, -0.87, 18.317], [1.373, -9.333, 18.359], [-5.058, -4.979, 18.394], [-1.858, -3.638, 18.575], [-3.313, -7.743, 18.278], [-0.196, -6.39, 18.478], [-4.294, -2.866, 20.182], [-1.266, -1.448, 20.196], [-5.916, 0.026, 20.195], [-2.624, -5.765, 20.208], [0.402, -4.304, 20.447], [-0.98, -8.64, 20.2], [-5.628, -7.163, 20.046], [-6.6, -2.121, 22.047], [-3.599, -0.744, 21.978], [1.358, -9.336, 21.927], [-4.917, -4.99, 21.983], [-1.975, -3.585, 22.008], [-3.277, -7.896, 21.966], [-0.322, -6.491, 21.981], [-4.267, -2.831, 23.772], [-1.25, -1.481, 23.789], [-5.916, -0.018, 23.809], [-2.624, -5.728, 23.766], [0.398, -4.299, 23.872], [-0.968, -8.619, 23.762], [-5.644, -7.17, 23.51], [-6.644, -2.168, 25.646], [-3.567, -0.614, 25.634], [1.39, -9.262, 25.519], [-5.013, -5.089, 25.497], [-1.927, -3.681, 25.609], [-3.368, -7.818, 25.524], [-0.188, -6.523, 25.49]]}, "structure_relaxed_in_r2scan": {"lattice_angstrom": [[-7.693, 0.0, 0.0], [1.923, -9.993, 0.0], [-1.03, 4.627, 41.227]], "species": ["Si", "Y", "Y", "Y", "Y", "Y", "Y", "Rh", "Rh", "Rh", "Rh", "Rh", "Rh", "Rh", "Si", "Si", "Si", "Si", "Si", "Si", "Y", "Y", "Si", "Si", "Si", "Si", "Si", "Si", "Si", "Si", "Si", "Si", "Si", "Si", "Si", "Si", "Si", "Si", "Si", "Si", "Si", "Si", "Si", "Si", "Si", "Si", "Si", "Si", "Si", "Si", "Si", "Si", "Si", "Si", "Si", "Si", "Si", "Si", "Si", "Si", "Si", "Si", "Si", "Si", "Si", "Si", "Si", "Si", "Si", "Si", "Si", "Si", "Si", "Si", "Si", "Si", "Si", "Si", "Si", "Si", "Si", "Si", "Si", "Si", "Si", "Si", "Si", "Si", "Si", "Si", "Si", "Si", "Si", "Si", "Si", "Si", "Si", "Si", "Si", "Si", "Si", "Si", "Si", "Si", "Si", "Rh", "Si", "Y", "Y", "Si", "Si", "Rh", "Si", "Si", "Rh", "Rh", "Rh", "Rh", "Rh", "Si", "Rh", "Y", "Y", "Y", "Y", "Y", "Y", "Si", "Rh", "Rh", "Rh", "Rh", "Rh", "Rh", "Rh", "Y", "Y", "Y", "Y", "Y", "Y", "Y", "Rh", "Rh", "Rh", "Rh", "Rh", "Rh", "Rh", "Y", "Y", "Y", "Y", "Y", "Y", "Y", "Rh", "Rh", "Rh", "Rh", "Rh", "Rh", "Rh"], "cartesian_positions_angstrom": [[-6.506, -1.814, -14.709], [-3.319, -7.424, -13.99], [-4.988, -4.368, -13.751], [-0.193, -6.176, -13.905], [-3.796, -0.444, -13.791], [-1.6, -3.065, -13.762], [1.487, -9.359, -13.655], [-5.557, -6.868, -12.281], [-4.122, -2.552, -11.723], [-2.565, -5.335, -11.934], [-1.412, -8.002, -11.815], [-3.882, -9.377, -11.805], [-1.817, -1.078, -11.564], [-0.115, -3.744, -11.412], [-0.331, -5.97, -10.974], [-3.526, -7.303, -10.915], [-3.885, -0.251, -10.783], [-2.238, -3.322, -10.662], [-7.374, -0.784, -10.691], [-6.008, -2.539, -10.414], [-5.104, -5.07, -10.279], [0.881, -8.449, -10.336], [-0.026, -6.52, -8.388], [-3.797, -6.849, -8.374], [-3.82, -0.033, -8.379], [-2.042, -3.38, -8.301], [0.027, -0.161, -8.282], [-5.805, -3.245, -8.119], [0.006, -8.859, -7.516], [-1.987, -5.589, -7.488], [-5.736, -5.581, -7.462], [-3.836, -9.002, -7.475], [-0.127, -2.313, -7.413], [-3.842, -2.183, -7.416], [0.0, -2.221, -5.104], [0.0, -8.883, -5.104], [-3.846, -2.221, -5.104], [-3.846, -8.883, -5.104], [-5.77, -5.552, -5.104], [-1.923, -5.552, -5.104], [-5.77, -1.11, -4.318], [-5.77, -7.773, -4.318], [-1.923, -1.11, -4.318], [-1.923, -7.773, -4.318], [-3.846, -4.442, -4.318], [0.0, -4.442, -4.318], [-5.77, -1.11, -1.963], [-5.77, -7.773, -1.963], [-1.923, -1.11, -1.963], [-1.923, -7.773, -1.963], [-3.846, -4.442, -1.963], [0.0, -4.442, -1.963], [-3.846, 0.0, -1.178], [-3.846, -6.662, -1.178], [0.0, 0.0, -1.178], [0.0, -6.662, -1.178], [-1.923, -3.331, -1.178], [-5.77, -3.331, -1.178], [-3.846, 0.0, 1.178], [-3.846, -6.662, 1.178], [0.0, 0.0, 1.178], [0.0, -6.662, 1.178], [-1.923, -3.331, 1.178], [-5.77, -3.331, 1.178], [0.0, -8.883, 1.963], [-1.923, -5.552, 1.963], [-3.846, -8.883, 1.963], [-5.77, -5.552, 1.963], [0.0, -2.221, 1.963], [-3.846, -2.221, 1.963], [0.0, -8.883, 4.318], [-1.923, -5.552, 4.318], [-3.846, -8.883, 4.318], [-5.77, -5.552, 4.318], [0.0, -2.221, 4.318], [-3.846, -2.221, 4.318], [-5.77, -7.773, 5.104], [0.0, -4.442, 5.104], [-1.923, -7.773, 5.104], [-3.846, -4.442, 5.104], [-5.77, -1.11, 5.104], [-1.923, -1.11, 5.104], [-5.804, -1.077, 7.439], [-0.005, -4.479, 7.437], [-1.948, -7.746, 7.468], [-1.913, -1.132, 7.476], [-3.793, -4.451, 7.469], [-5.827, -7.747, 7.485], [-5.762, -3.332, 8.063], [-3.852, 0.006, 8.171], [-3.888, -6.669, 8.281], [1.893, -9.96, 8.28], [-1.853, -3.349, 8.326], [-0.054, -6.651, 8.353], [-5.689, -3.333, 10.342], [-3.87, -0.131, 10.498], [-3.973, -6.603, 10.63], [-5.784, -9.954, 10.639], [-1.55, -3.262, 10.713], [-0.215, -6.5, 10.756], [-3.729, -2.375, 11.142], [-0.267, -8.778, 11.407], [-3.763, -9.009, 11.452], [-5.875, -5.32, 11.492], [-7.185, -2.096, 11.613], [-2.269, -7.091, 12.083], [-1.674, -4.893, 12.423], [-5.784, -7.654, 12.896], [-1.746, -1.28, 12.985], [-4.476, -2.601, 13.416], [-4.042, -9.775, 13.839], [-5.578, -4.75, 13.812], [-0.712, -8.564, 13.88], [-3.554, -5.934, 13.908], [-6.635, -1.986, 13.976], [-0.55, -6.105, 14.085], [-2.66, -3.804, 14.371], [-2.814, -7.971, 14.773], [-3.808, -0.726, 14.801], [0.087, -3.999, 14.961], [1.346, -9.604, 14.869], [-5.741, -6.707, 16.285], [-4.774, -3.05, 16.434], [-1.275, -1.858, 16.532], [-2.203, -5.595, 16.576], [-4.109, -9.913, 16.741], [-0.86, -8.7, 16.796], [0.362, -4.252, 17.48], [-6.672, -2.2, 18.52], [-3.652, -0.852, 18.347], [1.362, -9.348, 18.39], [-5.08, -4.983, 18.391], [-1.864, -3.647, 18.547], [-3.29, -7.77, 18.312], [-0.191, -6.389, 18.452], [-4.292, -2.876, 20.191], [-1.271, -1.461, 20.212], [-5.916, 0.01, 20.243], [-2.62, -5.763, 20.213], [0.402, -4.313, 20.453], [-0.981, -8.643, 20.229], [-5.626, -7.176, 20.034], [-6.603, -2.135, 22.061], [-3.597, -0.745, 22.01], [1.354, -9.34, 21.966], [-4.919, -4.998, 21.989], [-1.965, -3.591, 22.039], [-3.283, -7.895, 21.984], [-0.322, -6.485, 22.007], [-4.268, -2.846, 23.776], [-1.258, -1.482, 23.799], [-5.919, -0.018, 23.852], [-2.624, -5.736, 23.792], [0.398, -4.302, 23.919], [-0.971, -8.612, 23.796], [-5.645, -7.165, 23.527], [-6.649, -2.161, 25.663], [-3.59, -0.617, 25.677], [1.4, -9.252, 25.567], [-5.01, -5.092, 25.557], [-1.946, -3.675, 25.639], [-3.412, -7.824, 25.578], [-0.136, -6.533, 25.537]]}}], "notes_on_the_results": {"notes": ["at electron barriers under 0.11 eV the Fermi level is inside r²SCAN's own conduction band, whose electrons may hold the barrier up", "in all of its cells the two crystals have mixed, so the interface isn't abrupt: the barrier there is that of the mixed layer found, and not of the contact's own crystal and face, and the interface energy includes the heat of that reaction, as far as this thin cell and short search let it go", "the search could add or remove atoms at the chemical potentials given, as if from a reservoir, and the interface energy includes what that gained; had the two crystals been their only source, with pure elements left over, the same cells would give −0.24 J/m², or less if those elements reacted in turn"]}, "run_times": ["structure search with the learned potential PET-MAD, 5 runs (95 to 179 atoms): 504 to 730 s each on 16 vCPUs (AMD EPYC).", "r²SCAN relaxation in our DFT code, 2 runs (95 to 163 atoms): 57 to 192 s each on 16 vCPUs (AMD EPYC).", "r²SCAN single point in our DFT code (95 atoms): 316 s on 16 vCPUs (Intel Xeon).", "r²SCAN single point in our DFT code (163 atoms): 293 s on 16 vCPUs (AMD EPYC)."]}